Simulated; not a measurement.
{"formula": "Ba2BiAlO6", "space_group": "Fm-3m", "property": "elastic stiffness", "method": {"name": "r²SCAN, from the stresses under strains of about 1% with the atoms relaxed, at 0 K", "program": "dft", "known_error": "In our tests of r²SCAN on semiconductors and insulators without moments, the bulk modulus was typically 6% from the measured one (167 crystals), and the shear modulus 4%, mostly too high (57). The strained cells have tetrahedra with Blöchl's correction."}, "notes": ["The constants are the independent ones, in Voigt's notation.", "The first three moduli are a polycrystal's, as Hill's means of Reuss's and Voigt's bounds, and they give the sound speeds and the Debye temperature. The hydrostatic bulk modulus is a single crystal's, in the limit of zero pressure. The minimum conductivity is Cahill's estimate of what vibrations alone would carry in the same solid fully disordered, at high temperature, and isn't the crystal's.", "An elastically stable crystal can still have unstable vibrations.", "The values leave out spin–orbit coupling."], "caution": "The crystal's structure or ground state is in some doubt; see the notes after the results.", "values": {"bulk_modulus_GPa": 146, "shear_modulus_GPa": 93.6, "young_modulus_GPa": 231, "poisson_ratio": 0.24, "elastically_stable": true, "elastic_constants_GPa": {"C11": 237, "C12": 101, "C44": 116}, "density_g_per_cm3": 7.5, "hydrostatic_bulk_modulus_GPa": 146, "bulk_modulus_bounds_GPa": [146, 146], "shear_modulus_bounds_GPa": [90.4, 96.8], "universal_anisotropy_index": 0.35, "bulk_over_shear_modulus": 1.56, "young_moduli_along_x_y_z_GPa": [177, 177, 177], "linear_compressibilities_along_x_y_z_per_TPa": [2.28, 2.28, 2.28], "longitudinal_sound_speed_km_per_s": 6.01, "transverse_sound_speed_km_per_s": 3.53, "mean_sound_speed_km_per_s": 3.91, "debye_temperature_K": 490, "minimum_lattice_thermal_conductivity_W_per_m_K": 1.3}, "structure": {"cell": {"a": 8.128}, "sites": [["Ba", "8c", 0.25, 0.25, 0.25], ["Bi", "4a", 0, 0, 0], ["Al", "4b", 0.5, 0.5, 0.5], ["O", "24e", 0.2597, 0, 0]], "relaxed_in": "r²SCAN", "starting_structure": "a calculated one from the Alexandria database"}, "ground_state": {"method": "r²SCAN", "program": "dft", "energy_above_hull_meV_per_atom": 27, "magnetic_order": "none"}, "notes_on_the_results": {"notes": ["The remaining notes are on the crystal's structure and ground state.", "In r²SCAN, a gap as narrow as this crystal's is often half the real one, or less."]}, "run_times": {"this_property": ["r²SCAN relaxation in a fixed cell for the elastic constants, 2 runs (10 atoms, 12×12×12 k-mesh, 4 steps): 13 to 22 s each on 16 vCPUs (AMD EPYC)."]}}